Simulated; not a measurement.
{"film": "MoSi2", "face": "tetragonal MoSi₂(110)", "precursor": "MoI4", "co_reactants": ["SiH4"], "about": "A calculated cycle of thermal atomic layer deposition (ALD), in growth on one face of the film itself, so it says nothing of nucleation on another material. Its values are calculated, and use a measurement only where they say so. The precursor and the process may never have been tried, and volatility wasn't calculated. * marks an adsorbed species, (g) a gas and (s) a solid. Formulas show which atoms are joined, and no multiple bonds.", "caveat": "In rev-vdW-DF2's tests of this slab with Cl, CO and an adatom, a finer k-mesh than the energies' moved an energy of adsorption by up to 0.005 eV (0.2%), a wider cell (where the site was the same) by 0.007 eV (0.3%), and more held layers by 0.04 eV (2.1%), where the percentages are of those energies' mean size. The film is taken to be this form of the crystal, though it may grow in another, or be amorphous.", "series": ["Thermal ALD on tetragonal MoSi₂(110) with SiH4, in which the metal's precursor changes", "Thermal ALD on tetragonal MoSi₂(110) from MoI4, in which the co-reactant changes", "Thermal ALD from MoI4 and SiH4, in which the film or its face changes"], "conditions": "MoI4 at 10 Pa for 2 s, then SiH4 at 100 Pa for 10 s, each followed by 5 s in vacuum.", "method": {"slab": "The slab was cut from the crystal at rev-vdW-DF2's lattice (a = 3.215, c = 7.867 Å), and is 6.8 Å thick, with its lowest 50% of atoms held and Mo and Si outermost. In rev-vdW-DF2 its surface energy is 8% above that of the lowest face that was tried, (112), at chemical potentials midway between those of the film's equilibria with its two neighbouring solids.", "dft": "Plane-wave PAW DFT in our DFT code. Each adsorbed fragment and each step was calculated alone on a slab about 11 to 14 Å wide. Learned potentials proposed poses and paths, and rev-vdW-DF2 gave the structures and the adsorbates' harmonic vibrations. r²SCAN+rVV10, optB88-vdW and RPBE are single points on those. optB88-vdW is close kin to rev-vdW-DF2, so their agreement shows little. RPBE has no dispersion, and can leave a molecule unbound on those structures, which acts as a false barrier to its landing, so its kinetics means little for bulky precursors.", "network": "The steps were listed by rule: the loss of each ligand, the scissions of small fragments, chosen transfers of H and of ligands, and the ways to volatile products. A step outside that list may be faster. A metal complex or silane that any of our cycles doses is taken only in the pose in which it lands, even where a step makes it on the face. Some have a form that is lower by 0.2 to about 2 eV, so such a step can be far too slow.", "rates": "Harmonic transition-state theory, on the adsorbates' own modes less a saddle's lowest, with those under 50 cm⁻¹ raised to that, and ideal gases with their full entropy. There's no tunnelling, and equivalent paths count once. Diffusion and a molecule's landing in its adsorbed state are assumed to have no barrier. An atom joins or leaves a solid, with no barrier, as a bare adatom. On a flat face a lone one usually lies well above the solid, so the last ligand may leave more easily at a real step or island. A metal atom can also do so with one of the face's O, as at a kink, and in a further run with one halogen. Either can give etching, which may or may not be real. Where DFT's layers of a compound film's own elements, or of Al or Zn, gather into islands, atoms also pass straight between those and the solids, which can speed etching as well as growth, though a step's values are a lone adatom's. Other atoms first have to leave theirs.", "simulation": "Our own mean-field rate equations, with 15 sites a nm² and nothing fitted to measurements, ran from the clean face for up to 100 cycles. Residues can go on building up for thousands, so even a growth that isn't marked as still changing may later fall, or stop. By-products never return, one with a metal, Si or B but no C or H leaves no faster than its vapour pressure in that functional allows (where it isn't also a reactant, and the calculated solids and 100 Pa of O2 can make it up; RPBE's is often many powers of ten above the others', and can give false etching), and the face keeps its structure. In a cycle, residues stay on top and block the face, and a solid that their chemical potentials favour is only noted. The precursor was also run by itself, on the steps that all its cycles on this face share, and once more with its metal's carbides, nitrides, oxides and phosphides free to grow and one atomic layer of the film within reach. Any carbon of its own can also become graphite, with no barrier, in a third such run, and in no other. In those three its own O, and its N except on a nitride, are crowded as its other fragments are. No other solid has a surface of its own, so the model can miss the growth of an oxide that ends a real window. The cycles ended sooner only where they repeated exactly, or were very slow to integrate. Any others are marked as still changing if their deposit varied by over 5% plus 0.005 atoms a nm² in the last 30, unless they swing. A swing's mean can depend on the time steps. The metal and each calculated compound of the film's two elements can grow, with no barrier to nucleation or to mixing, though a bare metal atom reaches a compound only through its pure solid, and one atomic layer of the earlier film can react in each cycle, or in the whole of a reactant's run by itself. Many windows rest on that depth. Si or B that nothing takes up stays adsorbed, so its dose limits itself by assumption. Bare foreign adatoms that are under 1e-20 a site name no solid, unless the face also holds islands of them, or bare carbon chains.", "crowding": "A fragment's binding weakens as in DFT's layers of it, or of one with the same two or more atoms other than H, and steeply beyond the densest, which a small cell can make too sharp for a large ligand. Any other, and NH3, is raised by the layer's spreading pressure times its van der Waals footprint, and if it's volatile by at most its binding. Any attraction in DFT's layers is left out, unless single atoms gather into islands. A gas with a calculated vapour pressure counts as volatile above 1e-4 Pa, a sharp switch that can itself start or stop the growth. Only this cycle's own layers lend their curves, so another cycle on this face may crowd the same fragment differently. A molecule that may lie on top of the layer takes almost no room, so one that evaporates slowly can pile up past a layer. A metal complex's saddle is raised as its reactants are, and any other by the mean of its two sides. There are no hydrogen bonds between unlike species, so NH3 and H2O are hindered too much. In 5678 of our rev-vdW-DF2 calculations of a fragment or a saddle in a layer of another, made after this rule was chosen, the mean rise was 0.52 eV, and 0.80 eV by this rule, whose mean error was 0.50 eV (77% of the rises' mean size). 40% of those layers were of O, CO, Cl or F, and 75% on pure metals. A full layer can jam, since a step's products need their whole size in it, which can give a false lack of growth. Growth can be very sensitive to those sizes: making one residue 7% smaller cut one cycle's a hundredfold, and giving fragments that differ only in H their own sizes, in place of one, moved some onsets by over 200 K, in several functionals alike. The model also assumes that H crowds only H, that bare metal atoms crowd only each other, that a co-reactant's own O, N, halogen, Si, B, Al or Zn species crowd only each other (but for O beside a halide or oxide precursor), and that all the rest crowd each other. In DFT's layers those groups do crowd each other. The assumption stands in for a real layer's defects and for reactions on top of it, so the groups' amounts can add up to more than a real face holds. One further run has a single group."}, "checks_against_measurements": ["This model missed our pass mark against published processes (70% of each outcome right, and temperatures within 50 K, better than guessing their median and 75% in order). So did an earlier version, whose cases guided its changes. It ran at its own doses, on flat faces, and is fitted to no case, but wasn't built blind to any. Growth counted, self-limited or not, at any temperature that the paper tried, unless one foreign solid stayed favoured. The figures are rev-vdW-DF2's. Its new cases are too few for a pass. Of 6 processes that grew the metal, it grew it in 3, but all of those are just old cases with one more dose. In 6 that grew an oxide or a nitride, it grew no metal, but nothing else either. For 7 precursors, its temperatures of decomposition were a mean 219 K from the published ones (42% of the absolute temperature; +162 K with its sign), or 120 K (23%; +40 K) if their carbon can become graphite, against 85 K for guessing their median. Many of the published ones are only upper bounds, and one is disputed. On the old cases, which are no test of the changes, it grew the metal in 19 of the 24 that did (RPBE in 4, and rev-vdW-DF2 in 2 if every adsorbate crowds every other), and wrongly in 3 of the 11 that didn't. It was off by 78 K (16%; +58 K) in 18 lowest reported temperatures of growth, against 47 K for guessing, and by 267 K (50%; +255 K) in 8 of decomposition, or 126 K (24%; +37 K) with graphite, against 86 K. Temperatures outside 50 to 650 °C count as those ends, and without graphite 9 of the 15 precursors didn't decompose below 650 °C. Most of the processes that grew the metal burn the ligands of Ru, Rh or Ir, and none confirms the model's growth from a chloride, or of a silicide or an aluminide.", "The model also missed our pass mark on published processes for Co, Cu, Ni, Pt, W and four nitrides, with no silicide or aluminide among them. They were listed beforehand, but the model was then changed after runs on closely related cycles, and a few weren't calculated. In rev-vdW-DF2 it grew the metal in 13 of 15 that did (7 if every adsorbate crowds every other, and 4 in RPBE), though two of those were only a Cu precursor's own decomposition. The count stayed at 13 until more of nitrogen's steps were added, which made it 14, but that came after these results had been seen, so the gain is no test. It grew the metal in just 2 of 12 more that had been set aside as poorer tests. It grew a conducting nitride in 2 of 10 that did, and only from 450 °C. Of 28 that gave an oxide, another nitride or nothing, it wrongly grew the conductor in 11 (4 with that crowding), and nothing in 14. With O₂ or O₃ as the only co-reactant, all 12 processes of Co, Cu, Ni and W really gave oxides, but it gave the metal in 7. It was off by a mean 122 K (23% of the absolute temperature; +89 K with its sign) in 11 lowest reported temperatures of growth, most of all on the nitrides, against 79 K for guessing their median. In 11 temperatures of decomposition, many only bounds and none on Cu or Ni, it was off by 264 K (51%; +264 K), or 135 K (26%; +84 K) with graphite, against 66 K. Those figures count as 650 °C the 2 that didn't grow below that, and the 7 that didn't decompose (1 with graphite).", "Every one was too far uphill in every method, so the methods' spread doesn't show this error. VASP repeated three of them in all but RPBE, and was a further 0.05 to 0.36 eV uphill (2% to 13% of the error). In rev-vdW-DF2, 93 differences between them of over 0.3 eV (5.1 on average) were 15% off, and 95% had the right sign. So rev-vdW-DF2 missed our pass mark (0.5 eV and 15%). For 3 that burn two precursors' ligands, the mean absolute error was 5.53 eV (8.9% of the mean size) in rev-vdW-DF2, 4.46 (7.1%) in r²SCAN+rVV10, 5.67 (9.1%) in optB88-vdW and 4.88 (7.8%) in RPBE. So rev-vdW-DF2 missed our pass mark (the same).", "Against 15 barriers of small molecules on Ru, Rh, Ir and NiAl, derived from measurements (three are those of functionals that match molecular beams, one of them RPBE), the mean absolute error was 0.41 eV (46% of the mean size) in rev-vdW-DF2, 0.50 (55%) in r²SCAN+rVV10, 0.35 (39%) in optB88-vdW and 0.16 (18%) in RPBE. On average rev-vdW-DF2 put the 7 from the gas 0.56 eV (77%) too low, the 5 splittings on the surface 0.29 eV (31%) too low and the 3 recombinations 0.28 eV (22%) too high. In rev-vdW-DF2, 29 differences between them of over 0.2 eV (0.87 on average) were 58% off, and 86% had the right sign. So rev-vdW-DF2 missed our pass mark (0.2 eV and 25%, with differences under 50% off and 85% right in sign). RPBE met it. Trends between faces are barely tested. No measured case had a halogen, a precursor or a large ligand, or was on Mo or a silicide.", "Against 9 binding energies of H, O and small molecules on Ru, Rh and Ir, derived from measurements, the mean absolute error was 0.33 eV (29% of the mean size) in rev-vdW-DF2, 0.49 (43%) in r²SCAN+rVV10, 0.33 (29%) in optB88-vdW and 0.29 (25%) in RPBE. In rev-vdW-DF2, all of them were too strong. RPBE's error is mostly that of NH₃ and two alkanes, which it binds too weakly or not at all. In rev-vdW-DF2, 7 differences between them of over 0.2 eV (0.61 on average) were 25% off, and 100% had the right sign. So rev-vdW-DF2 missed our pass mark (0.2 eV and 25%, with differences under 50% off and 85% right in sign). Trends between faces are barely tested. No measured case had a halogen, a precursor or a large ligand, or was on Mo or a compound."], "this_network": {"fragments": 25, "steps": {"with a saddle": 27, "with no saddle on their lowest proposed path": 4, "with an estimated top": 2, "dropped, since a fragment of theirs falls apart by itself": 1}, "layers": 6}, "how_steps_are_given": "Each functional's list is the reaction energy and the barrier (electronic, in eV), and log10 of the rate constant per second at 200, 300 and 400 °C. All are for the bare face, and count from reactants that lie apart, so crowding changes them. A rate is the constant times each reactant's coverage, and a landing's is for one site at its dose's pressure. The bonds and the prefactor are rev-vdW-DF2's, and the prefactor goes with the electronic barrier at 300 °C. The lists of fastest steps rank only scissions, chosen transfers and desorption, and not additions or most other reverse steps, which may be faster.", "cycle": {"simulation": "rev-vdW-DF2's at 375 °C", "outcome": "unlimited growth", "its last cycle's balance for each Mo atom, to two figures, without traces but with side reactions, which an endless supply of gas can make huge": "MoI4(g) + 2.1 SiH4(g) → MoSi2(s) + 0.081 SiI2(g) + 4.2 H2(g) + 1.8 I2(g) + 0.16 I(g)", "doubt": "For its gases to leave at 375 °C, the model's crowding has to weaken their binding: I2's by at least 1.4 eV. On a real face they may stay, or react in another way.", "route": "One closed route along that cycle's net flows, for one unit of MoSi2. Others run beside it, so its net reaction needn't be the balance.", "net": {"reaction": "MoI4(g) + 2 SiH4(g) → MoSi2(s) + 4 H2(g) + 2 I2(g)", "electronic energy, and free energy at 200, 300 and 400 °C with each gas at 1 bar, in eV": {"rev-vdW-DF2": [-0.84, -2.32, -2.59, -2.88], "r²SCAN+rVV10": [-0.3, -1.78, -2.06, -2.34], "optB88-vdW": [-0.19, -1.68, -1.95, -2.24], "RPBE": [-0.12, -1.6, -1.88, -2.16]}, "agreement": "The functionals agree on the sign at 300 °C, where they differ by up to 0.71 eV, or 33% of its mean size.", "by_other_methods": {"about": "Enthalpy at 298 K, partly from measurement. The gases and the solid's free atoms are in each method, in Gaussians, with rev-vdW-DF2's vibrations. The atoms condense by their elements' measured enthalpies of sublimation (CRC Handbook, 2000), and a compound forms from its elements in rev-vdW-DF2. It has no spin–orbit coupling, whose lowering of a heavy atom would put deposition further downhill. No rate or simulation uses it. Against the tabulated enthalpies of 12 reductions of gaseous halides and oxides by H₂, the mean absolute error was 0.46 eV (20% of the mean size) in ωB97M-V, 0.55 (23%) in ωB97M(2) and 0.35 (15%) in CCSD(T). So ωB97M-V missed our pass mark (0.5 eV and 15%). On the 26 reactions by which the slabs' methods were checked, the mean absolute error was 0.72 eV (21% of the mean size) in ωB97M-V, 0.85 (25%) in ωB97M(2) and 0.32 (9.4%) in CCSD(T). On the 3 that burn ligands, the mean absolute error was 1.68 eV (2.7% of the mean size) in ωB97M-V, 1.68 (2.7%) in ωB97M(2) and 0.32 (2.1%) in CCSD(T) (on the 1 that gave a value). No scored case had Rh or Ir.", "enthalpy_at_25_°C_eV": {"CCSD(T)": -1.53, "ωB97M-V": -1.7, "ωB97M(2)": -1.04}}}, "doses": [{"dose": "MoI4", "sum": "MoI4(g) + 2 Si* → MoSi2(s) + 2 I2(g)", "steps": [{"step": "MoI4(g) → MoI4*", "rev-vdW-DF2": [-6.08, 0.0, 3.5, 3.5, 3.4], "r²SCAN+rVV10": [-6.12, 0.0, 3.5, 3.5, 3.4], "optB88-vdW": [-5.9, 0.0, 3.5, 3.5, 3.4], "RPBE": [-3.82, 0.0, 3.5, 3.5, 3.4]}, {"step": "MoI4* → MoI3* + I*", "rev-vdW-DF2": [0.32, 0.53, 7.4, 8.4, 9.1], "r²SCAN+rVV10": [0.51, 0.58, 6.9, 7.9, 8.7], "optB88-vdW": [0.26, 0.47, 8.1, 8.9, 9.5], "RPBE": [0.15, 0.5, 7.8, 8.7, 9.3], "bonds_at_the_saddle": "Mo–I 4.63 Å", "log10_prefactor": 13.1}, {"step": "MoI3* → MoI2* + I*", "rev-vdW-DF2": [0.29, 0.56, 6.4, 7.4, 8.1], "r²SCAN+rVV10": [0.29, 0.56, 6.4, 7.4, 8.1], "optB88-vdW": [0.26, 0.57, 6.3, 7.3, 8.1], "RPBE": [0.21, 0.57, 6.3, 7.4, 8.1], "bonds_at_the_saddle": "Mo–I 5.69 Å", "log10_prefactor": 12.4}, {"step": "MoI2* → MoI* + I*", "rev-vdW-DF2": [0.67, 0.78, 4.4, 5.9, 6.9], "r²SCAN+rVV10": [0.75, 0.94, 2.8, 4.5, 5.7], "optB88-vdW": [0.64, 0.76, 4.6, 6.0, 7.0], "RPBE": [0.61, 0.79, 4.4, 5.8, 6.8], "bonds_at_the_saddle": "Mo–I 3.81 Å", "log10_prefactor": 12.7}, {"step": "MoI* → Mo* + I*", "rev-vdW-DF2": [0.58, 0.71, 5.2, 6.5, 7.4], "r²SCAN+rVV10": [0.72, 0.86, 3.6, 5.2, 6.3], "optB88-vdW": [0.55, 0.69, 5.4, 6.7, 7.6], "RPBE": [0.57, 0.7, 5.3, 6.6, 7.5], "bonds_at_the_saddle": "Mo–I 3.88 Å", "log10_prefactor": 12.8}, {"step": "2 I* → I2(g)", "times": "2", "note": "No minimum was found for I2*, whose pieces stand for it.", "rev-vdW-DF2": [3.54, 3.54, -21.6, -15.2, -10.7], "r²SCAN+rVV10": [3.71, 3.71, -23.4, -16.7, -12.0], "optB88-vdW": [3.59, 3.59, -22.1, -15.6, -11.1], "RPBE": [2.68, 2.68, -12.4, -7.6, -4.3], "log10_prefactor": 15.9}, {"step": "Mo* → Mo(s)", "reaction_energy_eV": {"rev-vdW-DF2": -1.89, "r²SCAN+rVV10": -2.04, "optB88-vdW": -1.8, "RPBE": -1.8}}, {"step": "1/2 Mo(s) + Si* → 1/2 MoSi2(s)", "times": "2", "reaction_energy_eV": {"rev-vdW-DF2": -0.36, "r²SCAN+rVV10": -0.43, "optB88-vdW": -0.25, "RPBE": -0.44}}]}, {"dose": "SiH4", "sum": "2 SiH4(g) → 4 H2(g) + 2 Si*", "steps": [{"step": "SiH4(g) → SiH4*", "times": "2", "rev-vdW-DF2": [-1.29, 0.0, 5.2, 5.1, 5.1], "r²SCAN+rVV10": [-1.41, 0.0, 5.2, 5.1, 5.1], "optB88-vdW": [-1.13, 0.0, 5.2, 5.1, 5.1], "RPBE": [-0.62, 0.0, 5.2, 5.1, 5.1]}, {"step": "SiH4* → SiH3* + H*", "times": "2", "rev-vdW-DF2": [0.03, 0.03, 12.8, 12.9, 12.9], "r²SCAN+rVV10": [0.13, 0.13, 11.9, 12.3, 12.5], "optB88-vdW": [-0.03, 0.02, 12.8, 12.9, 12.9], "RPBE": [0.02, 0.03, 12.7, 12.8, 12.8], "bonds_at_the_saddle": "Si–H 2.40 Å", "log10_prefactor": 13.1}, {"step": "SiH3* → SiH2* + H*", "times": "2", "rev-vdW-DF2": [-0.27, 0.22, 11.5, 11.8, 12.1], "r²SCAN+rVV10": [-0.34, 0.22, 11.4, 11.8, 12.0], "optB88-vdW": [-0.21, 0.26, 11.0, 11.4, 11.7], "RPBE": [-0.18, 0.23, 11.3, 11.7, 12.0], "bonds_at_the_saddle": "Si–H 2.51 Å", "log10_prefactor": 13.7}, {"step": "SiH2* → SiH* + H*", "times": "2", "note": "Its top isn't a converged saddle, but is held where a learned potential's was.", "rev-vdW-DF2": [0.09, 0.1, 12.3, 12.4, 12.5], "r²SCAN+rVV10": [0.13, 0.13, 12.1, 12.3, 12.4], "optB88-vdW": [0.07, 0.11, 12.2, 12.3, 12.5], "RPBE": [0.11, 0.11, 12.2, 12.4, 12.5], "log10_prefactor": 13.3}, {"step": "SiH* → Si* + H*", "times": "2", "rev-vdW-DF2": [-0.04, 0.19, 11.4, 11.7, 11.9], "r²SCAN+rVV10": [0.05, 0.3, 10.2, 10.7, 11.0], "optB88-vdW": [-0.04, 0.2, 11.3, 11.6, 11.8], "RPBE": [0.06, 0.26, 10.6, 11.1, 11.3], "bonds_at_the_saddle": "Si–H 2.08 Å", "log10_prefactor": 13.3}, {"step": "2 H* → H2*", "times": "4", "rev-vdW-DF2": [-0.14, 0.15, 11.0, 11.3, 11.5], "r²SCAN+rVV10": [-0.21, 0.1, 11.5, 11.7, 11.8], "optB88-vdW": [-0.1, 0.22, 10.3, 10.7, 11.0], "RPBE": [-0.2, 0.11, 11.4, 11.6, 11.8], "bonds_at_the_saddle": "H–H 1.38 Å", "log10_prefactor": 12.6}, {"step": "H2* → H2(g)", "times": "4", "rev-vdW-DF2": [0.61, 0.61, 8.6, 9.6, 10.3], "r²SCAN+rVV10": [0.69, 0.69, 7.7, 8.9, 9.7], "optB88-vdW": [0.55, 0.55, 9.3, 10.1, 10.7], "RPBE": [0.38, 0.38, 11.1, 11.6, 12.0], "log10_prefactor": 15.0}]}]}, "competing_reactions": {"fastest_steps_of_each_reactant_and_ligand": {"MoI4*": [{"step": "MoI4* → MoI3* + I*", "values": "as above"}, {"step": "MoI4* + SiH3* → MoI3* + SiH3I*", "rev-vdW-DF2": [0.33, 0.52, 7.2, 8.2, 8.8], "r²SCAN+rVV10": [0.52, 0.52, 7.9, 8.7, 9.3], "optB88-vdW": [0.31, 0.52, 7.2, 8.1, 8.8], "RPBE": [0.22, 0.59, 6.5, 7.6, 8.3], "bonds_at_the_saddle": "Mo–I 3.50 Å, I–Si 3.00 Å", "log10_prefactor": 12.7}, {"step": "MoI4* + Si* → MoI3* + SiI*", "rev-vdW-DF2": [0.68, -0.1, 2.2, 3.8], "r²SCAN+rVV10": [0.93, 1.2, 0.0, 2.2, 3.8], "optB88-vdW": [0.66, 1.17, 0.3, 2.5, 4.1], "RPBE": [0.51, 1.0, 2.2, 4.1, 5.4], "bonds_at_the_saddle": "Mo–I 5.26 Å, I–Si 2.50 Å", "log10_prefactor": 12.8}, {"step": "MoI4* → MoI4(g)", "rev-vdW-DF2": [6.08, 6.08, -44.9, -33.8, -26.0], "r²SCAN+rVV10": [6.12, 6.12, -45.3, -34.1, -26.3], "optB88-vdW": [5.9, 5.9, -42.9, -32.2, -24.6], "RPBE": [3.82, 3.82, -20.8, -13.9, -9.1], "log10_prefactor": 19.7}], "SiH4*": [{"step": "SiH4* → SiH3* + H*", "values": "as above"}, {"step": "SiH4* → SiH4(g)", "rev-vdW-DF2": [1.29, 1.29, 1.9, 4.3, 5.9], "r²SCAN+rVV10": [1.41, 1.41, 0.6, 3.2, 5.0], "optB88-vdW": [1.13, 1.13, 3.5, 5.6, 7.1], "RPBE": [0.62, 0.62, 9.0, 10.2, 10.9], "log10_prefactor": 15.6}, {"step": "SiH4* + I* → SiH3* + HI*", "rev-vdW-DF2": [-4.2, -1.3, 0.8], "r²SCAN+rVV10": [1.35, 1.74, -5.8, -2.6, -0.3], "optB88-vdW": [1.58, -4.1, -1.2, 0.9], "RPBE": [1.16, 1.52, -3.5, -0.7, 1.3], "bonds_at_the_saddle": "Si–H 2.85 Å, H–I 1.76 Å", "log10_prefactor": 12.7}]}, "the_precursor_alone": {"about": "One dose and purge of the precursor on the clean face at 400 °C, in rev-vdW-DF2's simulation.", "gases_given_off_less_taken_up_per_nm2": {"MoI4(g)": -4.6, "I2(g)": 1.1, "I(g)": 0.072, "SiI4(g)": 0.066, "MoI3(g)": 0.053}, "left_on_each_nm2": {"SiI3*": 2.4, "MoI4*": 1.9, "SiI2*": 0.22, "MoI3*": 0.091}, "doubt": "For its gases to leave at 400 °C, the model's crowding has to weaken their binding: I2's by at least 1.3 eV. On a real face they may stay, or react in another way.", "one_of_its_routes": "MoI4(g) → MoI4*", "steps": [{"step": "MoI4(g) → MoI4*", "values": "as above"}]}, "by_thermodynamics": {"about": "Each reactant's most favourable overall reaction by itself or with the film, whatever its rate, among the calculated solids and this network's gases, by rev-vdW-DF2's free energy at 300 °C.", "MoI4": {"reaction": "8/7 MoSi2(s) + MoI4(g) → 3/7 Mo5Si3(s) + SiI4(g)", "electronic energy, and free energy at 200, 300 and 400 °C with each gas at 1 bar, in eV": {"rev-vdW-DF2": [-1.22, -1.12, -1.11, -1.08], "r²SCAN+rVV10": [-0.94, -0.85, -0.83, -0.81], "optB88-vdW": [-1.18, -1.09, -1.07, -1.05], "RPBE": [-0.91, -0.82, -0.8, -0.78]}, "agreement": "The functionals agree on the sign at 300 °C, where they differ by up to 0.31 eV, or 33% of its mean size."}, "SiH4": {"reaction": "SiH4(g) → Si(s) + 2 H2(g)", "electronic energy, and free energy at 200, 300 and 400 °C with each gas at 1 bar, in eV": {"rev-vdW-DF2": [-0.24, -0.74, -0.84, -0.94], "r²SCAN+rVV10": [-0.18, -0.69, -0.78, -0.88], "optB88-vdW": [-0.2, -0.7, -0.8, -0.9], "RPBE": [0.0, -0.51, -0.6, -0.7]}, "agreement": "The functionals agree on the sign at 300 °C, where they differ by up to 0.24 eV, or 32% of its mean size."}}, "decomposition_in_the_gas": {"method": "Single points in Gaussian bases in our DFT code, on PBE0-D3(BJ) structures, for the single steps that a search with the learned potential OrbMol-v2 found likeliest. Saddles have transition-state theory's rates, and bonds that break without one a ceiling, from rejoining at every collision. The rates are for 10 Pa of the vapour in 100 Pa of N2, and are forward ones alone, so less is lost where the products rejoin. Surfaces, chains and routes of several steps aren't counted, and can be far faster. Against 5 measured rates of silanes' and aluminium alkyls' eliminations at high pressure, the rates were off by a mean factor of 18.1 in ωB97M-V, 19.8 in PBE0-D3(BJ) and 86.0 in r²SCAN-D4. As free-energy barriers, in ωB97M-V, 8 differences between them of over 0.2 eV (0.68 on average) were 29% off, and 100% had the right sign. So ωB97M-V missed our pass mark (tenfold, with differences under 50% off and 85% right in sign). No transition metal's rate was checked, nor the slowing at low pressure. These rates aren't in the simulation.", "MoI4": {"fastest_at_400_°C": "MoI4 → MoI3 + I", "doubts": ["Some of these results are doubtful; see the notes after them."], "log10 of a ceiling on the calculated channels' forward rate per second at 200, 300 and 400 °C": {"ωB97M-V": [-5.8, -2.7, -0.6], "PBE0-D3(BJ)": [-8.7, -5.0, -2.5], "r²SCAN-D4": [-10.2, -6.2, -3.5], "ωB97M(2)": [-9.8, -5.8, -3.2], "CCSD(T)": [-8.4, -4.8, -2.3]}, "notes_on_the_results": {"doubts": ["ωB97M-V's energy of MoI4 → MoI3 + I is 27 kJ/mol below CCSD(T)'s 251 (both electronic), so the main value is unsure."]}}, "SiH4": {"fastest_at_400_°C": "SiH4 → SiH2 + H2", "doubts": ["This molecule is one of the check's. At 837 °C and high pressure, ωB97M-V's rate for single molecules is 7.4 times too slow."], "log10 of the calculated channels' forward rate per second at 200, 300 and 400 °C": {"ωB97M-V": [-13.9, -9.4, -6.3], "PBE0-D3(BJ)": [-14.8, -10.2, -6.9], "r²SCAN-D4": [-15.2, -10.5, -7.2], "ωB97M(2)": [-14.9, -10.2, -7.0], "CCSD(T)": [-14.4, -9.8, -6.7]}}}}, "simulated_growth": {"about": "Simulated every 25 °C. Growth is the metal's atoms a nm² in the last cycle, and counts from 0.15. It's unlimited, as in chemical vapour deposition, if it's over 30 or if a dose of the precursor by itself still deposits over a quarter as much after 200 to 1,900 s of it, on the shared steps, which lack any traps or routes that this cycle's add. That deposit may then still be changing, by tenfold or more. What one reactant deposits otherwise is named at about that share, and etching is a net loss of the metal. Such rates assume an endless supply of gas. Self-limited growth needn't be saturated, since the cycle may clear the residues that stop a reactant by itself. A window is where growth is self-limited, the metal's share of the deposit is within 9 at.% of the film's, the precursor doesn't go on depositing with its residues, and no foreign solid is named. One is named only if it's favoured at the end of every dose (in unlimited growth, of the precursor's), among the elements and the incomplete set of compounds, nearly all binary, that were calculated. The face also has to hold over one atom a nm² of each of its foreign elements, even if only in whole ligands, so a solid may be favoured within a window too. Of several, the one that gains most for each of its atoms is named, though another may be more stable. Where the cycles swing, and no solid passes that test in all of them, one that passes it in over half of them is named. All four functionals put every checked deposition from a halide, a carbonyl or RuO4 too far uphill, by about half of its enthalpy's mean size, so a lack of growth, or etching, may be false even where they agree.", "doubt": "Any metal from the precursor by itself grows at this compound face's rates, though it would soon cover the face, so such growth may be false. MoI3 leaves as fast as its vapour pressure in the model allows at 400 to 475 °C in rev-vdW-DF2; 425 to 575 °C in r²SCAN+rVV10; 425 to 500 °C in optB88-vdW. That rate is an upper bound, and the pressure can be several powers of ten off, so any etching, onset or end of growth there is unsure. In rev-vdW-DF2 MoI4's dose is over 10,000 times its vapour pressure at 50 to 75 °C, so it would probably just condense there. The model doesn't let it, so any growth there may be false.", "rev-vdW-DF2": {"outcomes": {"50 to 350 °C": "no growth of MoSi2", "375 to 475 °C": "unlimited growth", "500 °C": "unlimited growth; a dose converts or removes nearly all of the main solid within reach, so the amounts may depend on that assumed depth", "525 to 650 °C": "unlimited growth"}, "°C": [100, 150, 200, 250, 300, 350, 400], "Mo in a cycle": [0, 0, 0, 0, 0, 0.065, 2.2], "Si in a cycle": [0, 0, 0, 0, 0.0067, 0.13, 4.3], "Mo from the precursor alone": [0, 0, 0.023, 0, 0, 0.06, 0.59], "at_350_°C_where_the_cycles_give_no_growth": {"left_on_each_nm2": {"Si*": 15, "MoI4*": 2.0, "MoI3*": 0.084}, "most_limiting_step": "2 I* → I2(g), in the dose and purge of MoI4. Its barrier on the bare face is 3.54 eV. Made ten times faster both ways, it raises the growth a few cycles later from 0.065 to 0.2, the most of 11 tried that pile up no residue. Over the last 20 of 200 more cycles the mean growth is 0.2 with that haste, and 0.065 without."}}, "r²SCAN+rVV10": {"outcomes": {"50 to 450 °C": "no growth of MoSi2", "475 to 600 °C": "unlimited growth", "625 °C": "unlimited growth; a dose converts or removes nearly all of the main solid within reach, so the amounts may depend on that assumed depth", "650 °C": "unlimited growth"}, "°C": [100, 150, 200, 250, 300, 350, 400], "Mo in a cycle": [0, 0, 0, 0, 0, 0, 0.016], "Si in a cycle": [0, 0, 0, 0, 0, 0, 0.032], "Mo from the precursor alone": [0, 0, 0, 0.011, 0.005, 0, 0.013], "at_400_°C_where_the_cycles_give_no_growth": {"left_on_each_nm2": {"Si*": 16, "MoI4*": 2.0}, "most_limiting_step": "I* → I(g), in the dose and purge of MoI4. Its barrier on the bare face is 2.90 eV. Made ten times faster both ways, it raises the growth a few cycles later from 0.016 to 0.068, the most of 12 tried that pile up no residue. Over the last 20 of 200 more cycles the mean growth is 0.068 with that haste, and 0.016 without."}}, "optB88-vdW": {"°C": [100, 150, 200, 250, 300, 350, 400], "Mo in a cycle": [0, 0, 0, 0, 0, 0.099, 5.6], "Si in a cycle": [0, 0, 0, 0, 0.0088, 0.2, 11], "Mo from the precursor alone": [0, 0, 0.0076, 0, 0, 0.068, 0.65], "at_350_°C_where_the_cycles_give_no_growth": {"left_on_each_nm2": {"Si*": 14, "MoI4*": 1.9, "MoI3*": 0.12}, "most_limiting_step": "SiH3* + I* → SiH3I*, in the dose and purge of SiH4. Its barrier on the bare face is 0.23 eV. Made ten times faster both ways, it raises the growth a few cycles later from 0.099 to 2.8, the most of 16 tried that pile up no residue. Over the last 20 of 200 more cycles the mean growth is 2.8 with that haste, and 0.099 without."}}, "RPBE": {"outcomes": {"50 to 225 °C": "no growth of MoSi2", "350 °C": "self-limited growth; a dose converts or removes nearly all of the main solid within reach, so the amounts may depend on that assumed depth", "375 to 425 °C": "unlimited growth; a dose converts or removes nearly all of the main solid within reach, so the amounts may depend on that assumed depth", "450 to 650 °C": "unlimited growth"}, "°C": [100, 150, 200, 250, 300, 350, 400], "Mo in a cycle": [0, 0, 0.028, 0.35, 3.5, 11, 32], "Si in a cycle": [0, 0, 0.055, 0.69, 7.0, 21, 65], "Mo from the precursor alone": [0, 0, 0, 0.008, 0.24, 2.6, 24], "where_the_layer_swings_from_cycle_to_cycle_so_that_the_last_ones'_mean_is_given": "175 °C", "at_225_°C_where_the_cycles_give_no_growth": {"left_on_each_nm2": {"Si*": 14, "MoI4*": 1.1, "MoI3*": 0.93}, "most_limiting_step": "MoI* → Mo* + I*, in the dose and purge of SiH4. Its barrier on the bare face is 0.70 eV. Made ten times faster both ways, it raises the growth a few cycles later from 0.09 to 0.31, the most of 14 tried that pile up no residue. Over the last 20 of 200 more cycles the mean growth is 0.31 with that haste, and 0.09 without. It makes a bare adatom, which real growth may not need."}}, "rev-vdW-DF2, if every adsorbate crowds every other": {"50 to 650 °C": "no growth of MoSi2"}, "rev-vdW-DF2, if a metal atom can join or leave the film with one halogen, as at a kink": {"50 to 325 °C": "no growth of MoSi2", "400 to 450 °C": "unlimited growth", "475 °C": "unlimited growth; a dose converts or removes nearly all of the main solid within reach, so the amounts may depend on that assumed depth", "500 to 650 °C": "unlimited growth"}}, "one_simulated_cycle": {"about": "Cycle 7 of rev-vdW-DF2's simulation at 375 °C, on each nm². Only the largest amounts are given.", "doses": [{"dose": "MoI4", "gases_given_off_less_taken_up": {"I2(g)": 0.34, "MoI4(g)": -0.24, "I(g)": 0.02, "SiI2(g)": 0.014, "MoI3(g)": 0.0084}, "left_after_its_purge": {"Si*": 14, "MoI4*": 1.9, "MoI3*": 0.11}, "change_in_solids": {"MoSi2(s)": 0.17}}, {"dose": "SiH4", "gases_given_off_less_taken_up": {"H2(g)": 0.96, "SiH4(g)": -0.49, "I2(g)": 0.079, "I(g)": 0.017, "SiH3I(g)": 0.0083}, "left_after_its_purge": {"Si*": 15, "MoI4*": 1.9, "MoI3*": 0.077}, "change_in_solids": {"MoSi2(s)": 0.058}}]}, "simulated_window_up_to_400_°C": {"rev-vdW-DF2": "none", "r²SCAN+rVV10": "none", "optB88-vdW": "375 to 400 °C", "RPBE": "250 to 350 °C", "agreement": "The functionals disagree on whether there is one.", "rev-vdW-DF2, if every adsorbate crowds every other": "none", "rev-vdW-DF2, if a metal atom can join or leave the film with one halogen, as at a kink": "350 to 375 °C"}}